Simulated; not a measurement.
{"formula": "Ba2Ti4O9F2", "space_group": "C2/m", "property": "point defect", "of": {"defect": "Ho on Ba's site"}, "method": {"name": "r²SCAN supercell at one k-point, searched from several starting structures in PBEsol, corrected for its size, and set against HSE06's band edges, with the 4f electrons of Ho held in the core, as many as Ho³⁺ has", "program": "VASP 6.6.1, with our DFT code for the band edges and the permittivity, and pydefect 0.10.1 for the correction", "known_error": "This sort of defect wasn't checked systematically, but donors' levels deeper than 0.1 eV were 0.4 eV from measured ones on average, and anion vacancies' 0.6 eV; any level at which the 4f shell of Ho gains or loses an electron is missing, and so is any charge that needs one; formation energies were 0.5 eV off for Schottky and Frenkel pairs, nearly all in halides, and a like calculation of neutral oxygen vacancies was 0.8 eV off."}, "notes": ["Charges from +1 to −1 were calculated, in a supercell of 85 atoms whose images lie 10.4 Å apart. There, at one mean-value k-point, away from Γ, VASP relaxed ten defect structures with PBEsol, and then, with r²SCAN, the best at each charge that the defect held. A relaxation stops, often at its first step in the second functional, once it is predicted to gain under 4 meV more in the first or 8 meV in the second, and that gain is counted. One that runs out of steps may have up to 50 meV left. The size correction (after Kumagai and Oba) uses a static permittivity of 23 to 61 by axis.", "Only the nearest neighbours are listed, so longer bonds may be left out. In such a compound of Ti, HSE06's gap may be too wide as well as too narrow, and the levels' depths err with it. The edges' error also passes into the formation energies of charged states, and of those with a shallow or localised carrier.", "The remaining notes are on the crystal's structure and ground state.", "The gap in r²SCAN is typically 20 to 30% too narrow, by our tests."], "caution": "Some of these results are doubtful; see the notes after them.", "structure": {"cell": {"a": 14.779, "b": 3.906, "c": 10.372, "beta": 133.64}, "sites": [["Ba", "4i", 0.4267, 0, 0.1461], ["Ti", "4i", 0.1182, 0, 0.5467], ["Ti", "4i", 0.1665, 0, 0.2333], ["O", "2a", 0, 0, 0], ["O", "4i", 0.0618, 0, 0.6602], ["O", "4i", 0.1194, 0, 0.35], ["O", "4i", 0.3045, 0, 0.7565], ["O", "4i", 0.3536, 0, 0.4359], ["F", "4i", 0.2154, 0, 0.0759]], "relaxed_in": "r²SCAN", "starting_structure": "a guess, made by putting other elements into another crystal's structure, and relaxing or resizing it with learned potentials"}, "values": {"host_band_gap_eV": 4.11, "stable_charges": [1, 0], "further_charges_may_be_stable": true, "transition_levels": [{"charges": "+1/0", "above_valence_band_eV": null, "below_conduction_band_eV": null}], "formation_energy_with_fermi_level_at_valence_band_top_eV": {"+1": -2.85, "0": null}, "formation_energy_with_fermi_level_in_mid_gap_eV": -0.79, "growth_for_these_energies": {"favours_the_defect": "most", "chemical_potentials_from_elements_at_0_K_eV": {"Ho": -4.99, "Ba": -3.55}, "in_equilibrium_with": ["solid BaF₂ from the Materials Project", "solid Ba₂Ti₉O₂₀ from the Materials Project", "solid Ba₄Ti₁₃O₃₀ from the Materials Project", "solid Ba₄Ho₃F₁₇ (structure by analogy)", "solid Ba₃Ti₂₀O₄₀ from the Materials Project"]}, "unpaired_electrons_outside_4f_shells": {"+1": 0, "0": 1}}, "ground_state": {"method": "r²SCAN", "program": "our DFT code", "energy_above_hull_meV_per_atom": 2, "magnetic_order": "none"}, "notes_on_the_results": {"notes": ["Aligned by the mean electrostatic potential, HSE06's valence-band top lies 0.70 eV below r²SCAN's, and its conduction-band bottom 0.52 eV above r²SCAN's, whose gap is 2.90 eV with the supercell's settings. Unless it is said below, a deep level stays put while those edges move, so its depth changes by that edge's shift.", "It isn't known whether the defect can turn negative.", "At a charge of +1, it has 3 F at 2.25 to 2.30 Å and 5 O at 2.26 to 2.85 Å, where Ba had 3 F at 2.62 to 2.67 Å and 8 O at 2.72 to 3.15 Å (of which 3 O are now 3.59 to 3.64 Å away), and lies 0.5 Å off the site. At a charge of 0 the defect has the localised electron. 45% of its orbital is on one Ti, with 23% in all on three more Ti nearby. The first Ti's 6 bonds to O, of 1.85 to 2.09 Å, lengthen by between 0.01 and 0.06 Å.", "These energies put the crystal 2 meV per atom above its competing phases of other formulas, which is within the functional's error, so it is taken as level with them, which narrows the chemical potentials' range or fixes them.", "The following capture's numbers are only for information, and aren't settled, since the energy of one of its two charges isn't. At a charge of 0 the defect can capture a hole from the valence-band top, which frees 3.75 eV. The atoms then move, by 1.3 amu^½ Å in mass-weighted distance, and give 0.58 eV to phonons, so the emission peaks at 3.17 eV. Of that relaxation, 0.29 eV is the correction for the cell's size, mostly for the ions' polarisation beyond it. The motion and its forces are only those within the cell. By the forces that set off that motion, the phonons' mean energy is 78 meV, and so the Huang–Rhys factor is 7.5. That makes the band 0.50 eV wide at half its height in the cold, and 0.53 eV at 300 K. The two states' parabolas cross 4.3 eV up, which is the classical barrier to capture without light. Any error in HSE06's gap passes into these energies.", "The 4f electrons of Ho are held in the core, so any band edge, level or trapping that they would bring is left out. At a charge of −1 the extra electrons spread widely from each of the search's usual starting structures that settled in PBEsol, whose conduction band lies too low. A DX centre isn't ruled out.", "At a charge of 0 the electron is loosely trapped. In our tests such ones came out up to 1.1 eV deeper than in HSE06, so that charge's energy and levels aren't settled.", "These numbers aren't settled, and are only for information. With the Fermi level at the valence-band top, the formation energy came out at 0.90 eV at a charge of 0. A localised carrier's energy is from an orbital of the distorted cell without it, and moves with its band edge from r²SCAN to HSE06. Counted from the valence-band top, the runs put the level (+1/0) at 3.75 eV.", "F₂ and O₂ are taken as no richer than at 1000 K and 1 bar, and all else is at 0 K. With the Fermi level less than 2.85 eV above the valence-band top its energy is below zero, so it would form until it had pushed the Fermi level back."]}, "run_times": {"this_property": ["Our DFT code, r²SCAN single point (17 atoms, 48 k-points): 12 s on 4 vCPUs (Intel Xeon).", "Our DFT code, HSE06 single point with band energies (17 atoms, 60 k-points, bands at 6 k-points): 3.1 min on 16 vCPUs (Intel Xeon).", "Our DFT code, r²SCAN single point with band energies (17 atoms, 81 k-points, bands at 4 k-points): 19 s on 4 vCPUs (AMD EPYC).", "Our DFT code, r²SCAN DFPT Γ-point phonons, permittivity and Born charges with their ground state (17 atoms, 48 k-points, further k-points of its own for the field's response): 38 s on 16 vCPUs (Intel Xeon).", "pydefect, finite-size charge corrections, 17 runs: 2 to 5 s each on 4 vCPUs (AMD EPYC), summing to 54 s.", "Its runs, timed or not, include those on the perfect crystal, and any on an element, but not those behind its hull of competing phases."]}}